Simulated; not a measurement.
{"formula": "Ag2Ga2SeS3", "space_group": "C2", "property": "point defect", "of": {"defect": "interstitial H"}, "method": {"name": "r²SCAN supercell at one k-point, searched from several starting structures in PBEsol, corrected for its size, and set against HSE06's band edges", "program": "VASP 6.6.1, with our DFT code for the band edges and the permittivity, and pydefect 0.10.1 for the correction", "known_error": "Hydrogen's levels were 0.07 eV from measured ones on average in eight semiconductors; formation energies were 0.5 eV off for Schottky and Frenkel pairs, nearly all in halides, and a like calculation of neutral oxygen vacancies was 0.8 eV off."}, "notes": ["Charges from +1 to −1 were calculated, in a supercell of 48 atoms whose images lie 10.6 Å apart. There, at one mean-value k-point, away from Γ, VASP relaxed 14 defect structures with PBEsol, and then, with r²SCAN, the best at each charge that the defect held. A relaxation stops, often at its first step in the second functional, once it is predicted to gain under 4 meV more in the first or 8 meV in the second, and that gain is counted. One that runs out of steps may have up to 50 meV left. The size correction (after Kumagai and Oba) uses a static permittivity of 9.4 to 9.6 by axis.", "H₂ is taken as no richer than at 1000 K and 1 bar, and all else is at 0 K. Steam and hydrogen's other gaseous compounds are counted only as solids at 0 K, so in a crystal that hydrogen reduces easily the true formation energy is higher.", "Only its likeliest places were calculated, so a lower one may have been missed. Only the nearest neighbours are listed, so longer bonds may be left out.", "The remaining notes are on the crystal's structure and ground state.", "r²SCAN puts Cu's and Ag's filled d levels too high, so such a compound's gap is typically 0.6 to 1.1 eV too narrow, and can close."], "structure": {"cell": {"a": 11.988, "b": 5.763, "c": 5.877, "beta": 118.54}, "sites": [["Ag", "4c", 0.135, 0, 0.871], ["Ga", "4c", 0.126, 0.4825, 0.3803], ["Se", "2a", 0, 0.7101, 0], ["S", "2b", 0, 0.2732, 0.5], ["S", "4c", 0.249, 0.2322, 0.2919]], "relaxed_in": "r²SCAN", "starting_structure": "a calculated one from the Materials Project"}, "values": {"host_band_gap_eV": 2.03, "stable_charges": [1, -1], "transition_levels": [{"charges": "+1/-1", "above_valence_band_eV": 1.64, "below_conduction_band_eV": 0.39}], "formation_energy_with_fermi_level_at_valence_band_top_eV": {"+1": 0.37, "0": 2.37, "-1": 3.64}, "formation_energy_with_fermi_level_in_mid_gap_eV": 1.38, "growth_for_these_energies": {"favours_the_defect": "most", "chemical_potentials_from_elements_at_0_K_eV": {"H": -0.71}, "in_equilibrium_with": ["H₂ gas at 1000 K and 1 bar"]}, "capture_of_a_carrier": {"charge_before": -1, "captures": "hole", "zero_phonon_line_eV": 1.28, "relaxation_energy_eV": 0.64, "mean_phonon_energy_meV": 69, "huang_rhys_factor": null, "classical_barrier_to_nonradiative_capture_eV": 0.16, "emission_peak_if_radiative_eV": 0.64, "emission_width_at_300_K_eV": 0.53}}, "ground_state": {"method": "r²SCAN", "program": "our DFT code", "energy_above_hull_meV_per_atom": 3, "magnetic_order": "none"}, "notes_on_the_results": {"notes": ["Aligned by the mean electrostatic potential, HSE06's valence-band top lies 0.45 eV below r²SCAN's, and its conduction-band bottom 0.22 eV above r²SCAN's, whose gap is 1.36 eV with the supercell's settings. Unless it is said below, a deep level stays put while those edges move, so its depth changes by that edge's shift.", "The level (+1/−1) takes more than one electron at once (negative U), and there the charge 0 lies 0.36 eV higher.", "At a charge of +1, it has 1 S at 1.37 Å, and one Ag atom has moved 0.8 Å away from it. At a charge of −1, it has 1 Ga at 1.57 Å.", "At a charge of −1 the defect can capture a hole from the valence-band top, which frees 1.28 eV. The atoms then move, by 10.1 amu^½ Å in mass-weighted distance, and give 0.64 eV to phonons, so the emission peaks at 0.64 eV. Of that relaxation, 0.07 eV is the correction for the cell's size, mostly for the ions' polarisation beyond it. The motion and its forces are only those within the cell. By the forces that set off that motion, the phonons' mean energy is 69 meV, and so the Huang–Rhys factor is 9.3. That makes the band 0.49 eV wide at half its height in the cold, and 0.53 eV at 300 K. The two states' parabolas cross 0.16 eV up, which is the classical barrier to capture without light. Any error in HSE06's gap passes into these energies. This capture is at the level (0/−1), 1.28 eV above the valence-band top and 0.75 eV below the conduction-band bottom. That isn't among the levels above, since the state at a charge of 0 misses being stable by 0.36 eV where it comes nearest. In that state, with one unpaired electron and 58% of the atoms' spin on two Ag and one H, it has 2 Ag at 1.81 to 1.83 Å. Stiff modes rule the phonons' mean energy, and far softer ones the atoms' motion, so that Huang–Rhys factor can't be trusted. In our tests in GaN, this method's emission peaks were 0.15 to 0.9 eV too low."]}, "run_times": {"this_property": ["Our DFT code, r²SCAN single point (8 atoms, 60 k-points): 12 s on 4 vCPUs (AMD EPYC).", "Our DFT code, HSE06 single point with band energies (8 atoms, 100 k-points, bands at 3 k-points): 99 s on 16 vCPUs (AMD EPYC).", "Our DFT code, r²SCAN single point with band energies (8 atoms, 5×5×5 k-mesh, bands at 4 k-points): 16 s on 4 vCPUs (AMD EPYC).", "Our DFT code, r²SCAN DFPT Γ-point phonons, permittivity and Born charges with their ground state (8 atoms, 128 k-points, 726-point k-mesh for the density and further k-points of its own for the field's response): 2.3 min on 16 vCPUs (AMD EPYC).", "pydefect, finite-size charge corrections, 18 runs: 2 to 4 s each on 4 vCPUs, summing to 54 s.", "Its runs, timed or not, include those on the perfect crystal, and any on an element, but not those behind its hull of competing phases."]}}